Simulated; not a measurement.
{"formula": "La5Si2Bi", "space_group": "I4/mcm", "property": "plasma frequency and Fermi velocity", "method": {"name": "r²SCAN", "program": "The DFT code and BoltzTraP2 26.3.1", "known_error": "In our tests on 28 metals, its plasma frequencies missed the measured ones by 13% in the median and were mostly too high, most of all in the magnets Fe and FeSn, at 1.7 and 2.6 times the measured."}, "notes": ["BoltzTraP2 interpolated the bands from 114 irreducible k-points. The sums over the Fermi surface are at 300 K, without spin–orbit coupling. The plasma frequency is Drude's, unscreened. All electrons are taken to have one mean free path λ, which isn't calculated. Correlations that make electrons heavier are left out.", "These are the figures of the magnetic order that is given, and can change much with that order.", "The remaining notes are on the crystal's structure and ground state.", "r²SCAN can give a metal moments that are too large, or that the real one lacks, and can choose the wrong order."], "caution": "The crystal's structure or ground state is in some doubt; see the notes after the results.", "values": {"plasma_frequency_eV": 1.93, "rms_fermi_velocity_1e5_m_per_s": 2.64, "resistivity_times_mean_free_path_1e-16_ohm_m2": 36.5, "lowest_plasma_frequency_eV": 1.86, "highest_plasma_frequency_eV": 2.07, "resistivity_times_mean_free_path_along_best_axis_1e-16_ohm_m2": 31.4, "resistivity_times_mean_free_path_along_worst_axis_1e-16_ohm_m2": 39.8, "spin_polarisation_of_current_percent": 22}, "structure": {"cell": {"a": 8.139, "c": 14.941}, "sites": [["La", "4c", 0, 0, 0], ["La", "16l", 0.1723, 0.6723, 0.1362], ["Si", "8h", 0.3854, 0.8854, 0], ["Bi", "4a", 0, 0, 0.25]], "relaxed_in": "r²SCAN", "starting_structure": "a calculated one from the Alexandria database"}, "ground_state": {"method": "r²SCAN", "program": "dft", "energy_above_hull_meV_per_atom": 16, "magnetic_order": "ferromagnetic"}, "notes_on_the_results": {"notes": ["The plasma frequency is 1.86 eV in the ab plane and 2.07 along c, with a root mean square of 1.93.", "The resistivity times λ is 39.8 × 10⁻¹⁶ Ω m² in the ab plane and 31.4 along c, with a harmonic mean of 36.5.", "The mean plasma frequency is 1.51 eV for the majority spin and 1.20 eV for the minority spin, which add in squares. In these sums the two spins have 0.44 and 0.19 states per eV and atom, with root-mean-square velocities of 2.47 and 2.99 × 10⁵ m/s. With one relaxation time, the current's spin polarisation is 22%, in favour of the majority spin.", "The remaining notes are on the crystal's structure and ground state.", "Started from a learned potential's guess instead, DFT relaxes the crystal into another form, with space group I4/mcm and 31.46 Å³ per atom, which is 10 meV per atom lower.", "Another structure of this formula, one from Alexandria in space group I4/mcm too but with its atoms arranged differently, lies 10 meV per atom below the crystal.", "Spin–orbit coupling takes the ground state's density of states at the Fermi level from 0.67 to 0.95 per eV per atom. So large a change may come from a sharp peak, and is then unreliable."]}, "run_times": {"this_property": ["r²SCAN single point with band energies, 5 runs (16 atoms, 200 k-points, spin-polarised): from 34 s (bands at 22 k-points) to 3.8 min (bands at 320 k-points) on 16 vCPUs (AMD EPYC), summing to 9.2 min.", "BoltzTraP2, band interpolation and Boltzmann transport, 3 runs (16 atoms, 19 bands): from 4 s (22 irreducible k-points) to 5 s (114 irreducible k-points) on 4 vCPUs (AMD EPYC), summing to 13 s.", "Together these used 2.5 vCPU-hours."]}}